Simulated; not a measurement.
{"material": "rutile TiO₂ with 1 B for Ti and 1 Ta for Ti in 16 formula units, in the lowest arrangement found, stress-free", "wanted": "its energy against competing phases", "series": ["rutile TiO₂ with 1 M for Ti and 1 Ta for Ti in 16 formula units, in the lowest arrangement found, stress-free: M changes", "rutile TiO₂ with n times 1 B for Ti and 1 Ta for Ti, in the lowest arrangement found, stress-free: the share changes", "rutile TiO₂ with 1 B for Ti in 16 formula units, made neutral, in the lowest arrangement found, stress-free: what makes it neutral changes", "rutile TiO₂ with 1 B for Ti and 1 M for Ti in 16 formula units, in the lowest arrangement found, stress-free: M changes"], "method": "Plane-wave PAW DFT in VASP 6.6.1 (a patched build, r10), at 0 K and without spin, in a neutral periodic cell, Ti₁₄BTaO₃₂. It has a cutoff of 600 eV, mostly the GW potentials, a correction for Pulay stress, and 8 k-points, moved a quarter of a step off Γ. The learned potential PET-MAD relaxed all 6 distinct arrangements of the added and missing atoms. It then searched for distortions from 190 shaken starts, and PBEsol relaxed its lowest 3 minima and went on from the lowest. The arrangements had two searches, of which the second and longer favoured symmetric ones, and replaced the first only if PBEsol put it 3 meV per formula unit lower. Each functional relaxed the atoms and the lattice itself, and went on downhill wherever a vibration at Γ was unstable, alone or with a strain, whose stiffness was taken from the learned potential. So only distortions with this cell's period were tried. Each other phase has its own search and relaxations, in a cell and on a k-mesh of its own. The α-PbO₂-type cell had no test of its vibrations in DFT. HSE06's energies are for the r²SCAN+rVV10 structures, as PBEsol's on a fine k-mesh plus the hybrid's change from it on a coarse one.", "definitions": "A formula unit is that of the undoped host, TiO₂, with its share of any added or missing atoms. Energies have no zero-point or thermal part, and no surfaces. A cell's framework is the bonds of the cations on Ti's sites, up to 1.3 times each one's mean length. The cell counts as its phase while it keeps most of the ideal framework's bonds, gains few others, and keeps roughly its shape, so it may be tilted, distorted, or rebuilt around a dopant. Coordinations are Hoppe's effective ones.", "known_errors": ["Against measurements, where the first method is judged by marks that were set beforehand.", "The enthalpy from undoped rutile to anatase, brookite and α-PbO₂-type TiO₂, in r²SCAN+rVV10, PBEsol, the LDA and HSE06: 3 changes are off by 169%, 287%, 240% and 305% of their mean size (mark 50%); the sign is right in 0, 0, 0 and 0 of 3 (mark 100%). That misses.", "Every method here puts undoped anatase, brookite and α-PbO₂-type TiO₂ below rutile, though all three are measured to lie above it.", "In four cases, finer k-meshes moved these energies by up to 1.5 meV per formula unit (6% of that difference), and HSE06's by up to 4 meV (1% of that one).", "A doped cell is one arrangement, and not an average over them. So the arrangement, and the cell's shape, can decide the sign of a change, and of a trend with the share.", "The learned potential slightly favours polar forms. Of the first 135 cells that were searched again from another seed, two ended lower, by 1 and 4 meV per formula unit. "], "the anatase phase's energy over the rutile one's, in meV per formula unit": {"r²SCAN+rVV10": 16.2, "PBEsol": -37.7, "LDA": -9.9, "HSE06": -66.3, "methods_agree_on_the_sign": "no"}, "the α-PbO₂-type phase's energy over the rutile one's, in meV per formula unit": {"r²SCAN+rVV10": -10.1, "PBEsol": -5.8, "LDA": -12.8, "HSE06": 7.7, "methods_agree_on_the_sign": "no"}, "changes": {"from": "rutile TiO₂, stress-free", "the anatase phase's energy over the rutile one's, in meV per formula unit": {"r²SCAN+rVV10": 20.5, "PBEsol": 25.1, "LDA": 24.7, "HSE06": 25.0, "methods_agree_on_the_sign": "yes"}, "the α-PbO₂-type phase's energy over the rutile one's, in meV per formula unit": {"r²SCAN+rVV10": 16.5, "PBEsol": 16.6, "LDA": 15.7, "HSE06": 13.9, "methods_agree_on_the_sign": "yes"}}, "each_phase_in_r²SCAN+rVV10": {"rutile": {"space_group": "P1", "a_b_c_A": [4.589, 4.627, 2.944], "volume_per_formula_unit_A3": 31.25, "mean_bond_A_and_coordination": {"Ti": [1.947, 5.8], "Ta": [1.973, 5.7], "B": [1.387, 3.0]}, "framework's_bonds": {"ideal": 96, "lost": 3, "new": 0}, "largest_shift_from_an_ideal_site_A": 1.15, "HSE06_gap_eV": 3.54}, "anatase": {"space_group": "P1", "a_b_c_A": [3.786, 3.787, 9.491], "volume_per_formula_unit_A3": 34.02, "mean_bond_A_and_coordination": {"Ti": [1.943, 5.9], "Ta": [1.956, 5.6], "B": [1.379, 3.0]}, "framework's_bonds": {"ideal": 96, "lost": 3, "new": 0}, "largest_shift_from_an_ideal_site_A": 1.12, "HSE06_gap_eV": 3.76}, "α-PbO₂-type": {"space_group": "P1", "a_b_c_A": [4.574, 5.494, 4.882], "volume_per_formula_unit_A3": 30.67, "mean_bond_A_and_coordination": {"Ti": [1.936, 5.4], "Ta": [1.976, 5.8], "B": [1.388, 3.0]}, "framework's_bonds": {"ideal": 96, "lost": 3, "new": 0}, "largest_shift_from_an_ideal_site_A": 1.14, "HSE06_gap_eV": 4.32}}, "run_times": ["a search with the learned potential PET-MAD, 3 runs (48 atoms): 175 to 246 s each on 16 vCPUs (AMD EPYC, Intel Xeon).", "a search with the learned potential PET-MAD, 3 runs (48 atoms): 310 to 381 s each on 32 vCPUs (AMD EPYC, Intel Xeon).", "PBEsol relaxation in VASP, 19 runs (48 atoms): 113 to 1,282 s each on 32 vCPUs (AMD EPYC, Intel Xeon).", "PBEsol forces on displaced atoms in VASP, 35 runs (48 atoms): 1,120 to 3,565 s each on 32 vCPUs (AMD EPYC, Intel Xeon).", "r²SCAN+rVV10 relaxation in VASP, 5 runs (48 atoms): 374 to 1,970 s each on 32 vCPUs (AMD EPYC).", "PBEsol permittivity and Born charges by perturbation theory in VASP, 3 runs (48 atoms): 1,040 to 4,058 s each on 32 vCPUs (AMD EPYC).", "r²SCAN+rVV10 forces on displaced atoms in VASP, 14 runs (48 atoms): 645 to 2,644 s each on 32 vCPUs (AMD EPYC, Intel Xeon).", "r²SCAN+rVV10 relaxation under constant forces in VASP, 4 runs (48 atoms): 1,739 to 2,214 s each on 32 vCPUs (AMD EPYC).", "r²SCAN+rVV10 levels on a fine mesh in VASP (48 atoms): 1,600 s on 32 vCPUs (Intel Xeon).", "PBEsol relaxation under constant forces in VASP, 2 runs (48 atoms): 1,022 to 1,151 s each on 32 vCPUs (AMD EPYC).", "PBEsol levels on a fine mesh in VASP, 4 runs (48 atoms): 609 to 814 s each on 32 vCPUs (Intel Xeon).", "LDA relaxation in VASP, 3 runs (48 atoms): 203 to 1,041 s each on 32 vCPUs (AMD EPYC).", "LDA forces on displaced atoms in VASP, 12 runs (48 atoms): 211 to 2,309 s each on 32 vCPUs (AMD EPYC, Intel Xeon).", "LDA permittivity and Born charges by perturbation theory in VASP (48 atoms): 3,605 s on 32 vCPUs (Intel Xeon).", "LDA relaxation under constant forces in VASP, 2 runs (48 atoms): 553 to 613 s each on 32 vCPUs (AMD EPYC, Intel Xeon).", "LDA levels on a fine mesh in VASP (48 atoms): 710 s on 32 vCPUs (Intel Xeon).", "HSE06 single point in VASP, 3 runs (48 atoms): 2,773 to 5,020 s each on 32 vCPUs (AMD EPYC).", "dielectric-dependent hybrid single point in VASP (48 atoms): 2,619 s on 32 vCPUs (AMD EPYC)."]}